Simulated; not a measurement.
{"formula": "Sr3CrN4", "space_group": "Pbca", "property": "effective masses", "method": {"name": "r²SCAN without spin–orbit coupling or phonons, as the bare bands' conductivity masses, averaged over each edge's carriers at 300 K", "program": "The DFT code and BoltzTraP2 26.3.1"}, "notes": ["A carrier's mass is the harmonic mean over directions.", "The distance to the next band is the least at one k-point, among the states within 0.1 eV of the edge.", "The remaining notes are on the crystal's structure and ground state.", "The gap in r²SCAN is typically 20 to 30% too narrow, by our tests."], "caution": "Some of these results are doubtful; see the notes after them.", "structure": {"cell": {"a": 9.559, "b": 11.228, "c": 10.17}, "sites": [["Sr", "8c", 0.0292, 0.1061, 0.1279], ["Sr", "8c", 0.1275, 0.6443, 0.0272], ["Sr", "8c", 0.1971, 0.114, 0.7188], ["Cr", "8c", 0.1957, 0.1117, 0.4016], ["N", "8c", 0.0694, 0.011, 0.3464], ["N", "8c", 0.1205, 0.221, 0.497], ["N", "8c", 0.1886, 0.5338, 0.5024], ["N", "8c", 0.2143, 0.6728, 0.2692]], "relaxed_in": "r²SCAN", "starting_structure": "a measured one from the Crystallography Open Database"}, "values": {"electron_mass_mₑ": 1.6, "electron_masses_by_direction_mₑ": {"along a": 1.0, "along c": 1.6, "along b": 3.9}, "electron_density_of_states_mass_mₑ": 1.9, "effective_density_of_conduction_states_at_300_K_per_cm3": 6.7e+19, "conduction_bottom_at": "Γ", "distance_to_the_next_conduction_band_eV": 0.0, "hole_mass_mₑ": 5.6, "hole_masses_by_direction_mₑ": {"along b": 4.1, "along c": 6.6, "along a": 6.9}, "hole_density_of_states_mass_mₑ": 8.6, "effective_density_of_valence_states_at_300_K_per_cm3": 6.4e+20, "valence_top_at": "Γ", "distance_to_the_next_valence_band_eV": 0.0}, "ground_state": {"method": "r²SCAN", "program": "dft", "energy_above_hull_meV_per_atom": 0, "magnetic_order": "none"}, "notes_on_the_results": {"on_the_method": {"known_error": "We have no test on bands as narrow as its holes', whose masses depend strongly on the functional, and whose real carriers often hop as small polarons."}}, "run_times": {"this_property": ["r²SCAN single point with band energies, 7 runs (64 atoms, 8 k-points): from 28 s (bands at 2 k-points) to 6.4 min (bands at 243 k-points) on 16 vCPUs (AMD EPYC), summing to 19 min.", "BoltzTraP2, band interpolation and Boltzmann transport (64 atoms, 21 bands, 374 irreducible k-points): 5 s on 4 vCPUs (AMD EPYC).", "Together these used 5.1 vCPU-hours."]}}